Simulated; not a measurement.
{"formula": "Y2Si(PO4)2(P2O7)", "space_group": "P2_12_12", "property": "infrared spectrum", "method": {"name": "r²SCAN, from the harmonic vibrations at Γ and the Born charges", "program": "dft", "known_error": "In our tests of r²SCAN on 200 measured infrared and Raman lines of 41 crystals, half of the frequencies were within 1.6% and nine in ten within 7%, soft ones worst, but no intensity was compared with a measurement."}, "notes": ["By symmetry, the optical modes are 32A, seen in Raman spectra alone; and 31B1 + 33B2 + 33B3, seen in both Raman and infrared spectra.", "Only a few kinds of bond are examined in naming a mode's motion, so it may also stretch others.", "The lines are at their harmonic, transverse frequencies. Stability away from Γ wasn't calculated. Intensities are areas, averaged over directions and for a mole of the formula as it's written. A relative one has the largest as 100, and is null where symmetry forbids the line. Brackets give the direction of the field that is absorbed. Only the main shares of the kinetic energy are given.", "The remaining notes are on the crystal's structure and ground state.", "The gap in r²SCAN is typically 20 to 30% too narrow, by our tests."], "caution": "Some of these results are doubtful; see the notes after them.", "values": {"infrared_active_lines": 97, "strongest_line_cm-1": 1026, "its_intensity_km_per_mol": 2318, "total_intensity_km_per_mol": 18315, "highest_polar_longitudinal_frequency_cm-1": 1319, "lines": [{"frequency_cm-1": 21, "symmetry": "B2 (∥ b)", "relative_intensity": 0, "raman_active": true, "kinetic_energy": "O 70%"}, {"frequency_cm-1": 25, "symmetry": "B3 (∥ a)", "relative_intensity": 0, "raman_active": true, "kinetic_energy": "O 74%"}, {"frequency_cm-1": 62, "symmetry": "A", "relative_intensity": null, "raman_active": true, "kinetic_energy": "Y 48%, O 36%, P 16%"}, {"frequency_cm-1": 70, "symmetry": "B2 (∥ b)", "relative_intensity": 0, "raman_active": true, "kinetic_energy": "O 57%, P 30%"}, {"frequency_cm-1": 76, "symmetry": "B3 (∥ a)", "relative_intensity": 0, "raman_active": true, "kinetic_energy": "O 66%, P 17%"}, {"frequency_cm-1": 79, "symmetry": "A", "relative_intensity": null, "raman_active": true, "kinetic_energy": "O 68%, Y 19%"}, {"frequency_cm-1": 86, "symmetry": "B2 (∥ b)", "relative_intensity": 0, "raman_active": true, "kinetic_energy": "O 80%"}, {"frequency_cm-1": 90, "symmetry": "B3 (∥ a)", "relative_intensity": 0, "raman_active": true, "kinetic_energy": "O 78%"}, {"frequency_cm-1": 92, "symmetry": "B2 (∥ b)", "relative_intensity": 0, "raman_active": true, "kinetic_energy": "O 81%"}, {"frequency_cm-1": 94, "symmetry": "B1 (∥ c)", "relative_intensity": 0, "raman_active": true, "kinetic_energy": "O 85%"}, {"frequency_cm-1": 100, "symmetry": "B1 (∥ c)", "relative_intensity": 0, "raman_active": true, "kinetic_energy": "O 79%"}, {"frequency_cm-1": 103, "symmetry": "B2 (∥ b)", "relative_intensity": 0, "raman_active": true, "kinetic_energy": "O 82%"}, {"frequency_cm-1": 103, "symmetry": "A", "relative_intensity": null, "raman_active": true, "kinetic_energy": "O 58%, Y 24%"}, {"frequency_cm-1": 104, "symmetry": "B3 (∥ a)", "relative_intensity": 0, "raman_active": true, "kinetic_energy": "O 53%, Y 30%, P 17%"}, {"frequency_cm-1": 112, "symmetry": "A", "relative_intensity": null, "raman_active": true, "kinetic_energy": "O 66%, Y 16%"}, {"frequency_cm-1": 113, "symmetry": "B1 (∥ c)", "relative_intensity": 0, "raman_active": true, "kinetic_energy": "O 77%, Y 16%"}, {"frequency_cm-1": 122, "symmetry": "B3 (∥ a)", "relative_intensity": 0, "raman_active": true, "kinetic_energy": "O 66%, P 18%"}, {"frequency_cm-1": 130, "symmetry": "A", "relative_intensity": null, "raman_active": true, "kinetic_energy": "O 72%, Y 17%"}, {"frequency_cm-1": 133, "symmetry": "B3 (∥ a)", "relative_intensity": 2, "raman_active": true, "kinetic_energy": "O 55%, Y 28%"}, {"frequency_cm-1": 136, "symmetry": "B2 (∥ b)", "relative_intensity": 0, "raman_active": true, "kinetic_energy": "O 71%, P 20%"}, {"frequency_cm-1": 147, "symmetry": "B1 (∥ c)", "relative_intensity": 0, "raman_active": true, "kinetic_energy": "O 70%"}, {"frequency_cm-1": 153, "symmetry": "B1 (∥ c)", "relative_intensity": 0, "raman_active": true, "kinetic_energy": "Y 42%, O 41%, P 15%"}, {"frequency_cm-1": 159, "symmetry": "A", "relative_intensity": null, "raman_active": true, "kinetic_energy": "O 61%, P 18%"}, {"frequency_cm-1": 170, "symmetry": "B3 (∥ a)", "relative_intensity": 7, "raman_active": true, "kinetic_energy": "O 80%, Y 16%"}, {"frequency_cm-1": 173, "symmetry": "A", "relative_intensity": null, "raman_active": true, "kinetic_energy": "O 78%, Y 18%"}, {"frequency_cm-1": 176, "symmetry": "B1 (∥ c)", "relative_intensity": 0, "raman_active": true, "kinetic_energy": "O 72%, P 16%"}, {"frequency_cm-1": 183, "symmetry": "B2 (∥ b)", "relative_intensity": 0, "raman_active": true, "kinetic_energy": "Y 65%, O 28%"}, {"frequency_cm-1": 188, "symmetry": "B1 (∥ c)", "relative_intensity": 0, "raman_active": true, "kinetic_energy": "O 62%, Y 31%"}, {"frequency_cm-1": 192, "symmetry": "A", "relative_intensity": null, "raman_active": true, "kinetic_energy": "O 68%, Y 26%"}, {"frequency_cm-1": 194, "symmetry": "B3 (∥ a)", "relative_intensity": 0, "raman_active": true, "kinetic_energy": "Y 56%, O 39%"}, {"frequency_cm-1": 206, "symmetry": "A", "relative_intensity": null, "raman_active": true, "kinetic_energy": "Y 47%, O 46%"}, {"frequency_cm-1": 207, "symmetry": "B3 (∥ a)", "relative_intensity": 0, "raman_active": true, "kinetic_energy": "O 63%, P 23%"}, {"frequency_cm-1": 212, "symmetry": "B2 (∥ b)", "relative_intensity": 0, "raman_active": true, "kinetic_energy": "O 61%, Y 31%"}, {"frequency_cm-1": 223, "symmetry": "B2 (∥ b)", "relative_intensity": 0, "raman_active": true, "kinetic_energy": "O 56%, P 23%, Y 21%"}, {"frequency_cm-1": 227, "symmetry": "B1 (∥ c)", "relative_intensity": 21, "raman_active": true, "kinetic_energy": "Y 48%, O 42%"}, {"frequency_cm-1": 234, "symmetry": "A", "relative_intensity": null, "raman_active": true, "kinetic_energy": "O 64%, Y 25%"}, {"frequency_cm-1": 237, "symmetry": "B3 (∥ a)", "relative_intensity": 3, "raman_active": true, "kinetic_energy": "O 71%, Y 20%"}, {"frequency_cm-1": 238, "symmetry": "B2 (∥ b)", "relative_intensity": 0, "raman_active": true, "kinetic_energy": "O 72%"}, {"frequency_cm-1": 239, "symmetry": "B1 (∥ c)", "relative_intensity": 9, "raman_active": true, "kinetic_energy": "O 51%, Y 40%"}, {"frequency_cm-1": 245, "symmetry": "B3 (∥ a)", "relative_intensity": 4, "raman_active": true, "kinetic_energy": "O 57%, Y 32%"}, {"frequency_cm-1": 256, "symmetry": "B2 (∥ b)", "relative_intensity": 17, "raman_active": true, "kinetic_energy": "Y 51%, O 41%"}, {"frequency_cm-1": 263, "symmetry": "A", "relative_intensity": null, "raman_active": true, "kinetic_energy": "O 74%"}, {"frequency_cm-1": 265, "symmetry": "B1 (∥ c)", "relative_intensity": 1, "raman_active": true, "kinetic_energy": "O 88%"}, {"frequency_cm-1": 276, "symmetry": "B2 (∥ b)", "relative_intensity": 8, "raman_active": true, "kinetic_energy": "O 82%"}, {"frequency_cm-1": 278, "symmetry": "B3 (∥ a)", "relative_intensity": 10, "raman_active": true, "kinetic_energy": "O 78%, Y 15%"}, {"frequency_cm-1": 284, "symmetry": "A", "relative_intensity": null, "raman_active": true, "kinetic_energy": "O 69%, Y 17%"}, {"frequency_cm-1": 299, "symmetry": "B2 (∥ b)", "relative_intensity": 5, "raman_active": true, "kinetic_energy": "O 71%"}, {"frequency_cm-1": 303, "symmetry": "B1 (∥ c)", "relative_intensity": 0, "raman_active": true, "kinetic_energy": "O 70%, Y 15%"}, {"frequency_cm-1": 317, "symmetry": "B3 (∥ a)", "relative_intensity": 2, "raman_active": true, "kinetic_energy": "O 69%, P 16%"}, {"frequency_cm-1": 322, "symmetry": "A", "relative_intensity": null, "raman_active": true, "kinetic_energy": "O 85%"}, {"frequency_cm-1": 325, "symmetry": "B1 (∥ c)", "relative_intensity": 0, "raman_active": true, "kinetic_energy": "O 72%"}, {"frequency_cm-1": 331, "symmetry": "A", "relative_intensity": null, "raman_active": true, "kinetic_energy": "O 92%"}, {"frequency_cm-1": 335, "symmetry": "B3 (∥ a)", "relative_intensity": 0, "raman_active": true, "kinetic_energy": "O 92%"}, {"frequency_cm-1": 337, "symmetry": "B1 (∥ c)", "relative_intensity": 0, "raman_active": true, "kinetic_energy": "O 89%"}, {"frequency_cm-1": 342, "symmetry": "B2 (∥ b)", "relative_intensity": 0, "raman_active": true, "kinetic_energy": "O 88%"}, {"frequency_cm-1": 358, "symmetry": "A", "relative_intensity": null, "raman_active": true, "kinetic_energy": "O 84%"}, {"frequency_cm-1": 367, "symmetry": "B1 (∥ c)", "relative_intensity": 0, "raman_active": true, "kinetic_energy": "O 79%"}, {"frequency_cm-1": 378, "symmetry": "A", "relative_intensity": null, "raman_active": true, "kinetic_energy": "O 93%"}, {"frequency_cm-1": 381, "symmetry": "B1 (∥ c)", "relative_intensity": 0, "raman_active": true, "kinetic_energy": "O 93%"}, {"frequency_cm-1": 385, "symmetry": "B3 (∥ a)", "relative_intensity": 2, "raman_active": true, "kinetic_energy": "O 79%"}, {"frequency_cm-1": 385, "symmetry": "B2 (∥ b)", "relative_intensity": 2, "raman_active": true, "kinetic_energy": "O 82%"}, {"frequency_cm-1": 408, "symmetry": "B3 (∥ a)", "relative_intensity": 0, "raman_active": true, "kinetic_energy": "O 95%"}, {"frequency_cm-1": 410, "symmetry": "B2 (∥ b)", "relative_intensity": 3, "raman_active": true, "kinetic_energy": "O 95%"}, {"frequency_cm-1": 413, "symmetry": "A", "relative_intensity": null, "raman_active": true, "kinetic_energy": "O 81%"}, {"frequency_cm-1": 415, "symmetry": "B1 (∥ c)", "relative_intensity": 3, "raman_active": true, "kinetic_energy": "O 81%"}, {"frequency_cm-1": 449, "symmetry": "B2 (∥ b)", "relative_intensity": 0, "raman_active": true, "kinetic_energy": "O 66%, P 19%"}, {"frequency_cm-1": 450, "symmetry": "B3 (∥ a)", "relative_intensity": 27, "raman_active": true, "kinetic_energy": "O 66%, P 19%"}, {"frequency_cm-1": 462, "symmetry": "B3 (∥ a)", "relative_intensity": 1, "raman_active": true, "kinetic_energy": "O 59%, Si 24%, P 17%"}, {"frequency_cm-1": 465, "symmetry": "B2 (∥ b)", "relative_intensity": 26, "raman_active": true, "kinetic_energy": "O 69%, Si 16%, P 15%"}, {"frequency_cm-1": 475, "symmetry": "A", "relative_intensity": null, "raman_active": true, "kinetic_energy": "O 75%, P 19%"}, {"frequency_cm-1": 475, "symmetry": "B1 (∥ c)", "relative_intensity": 8, "raman_active": true, "kinetic_energy": "O 88%"}, {"frequency_cm-1": 477, "symmetry": "B2 (∥ b)", "relative_intensity": 0, "raman_active": true, "kinetic_energy": "O 83%"}, {"frequency_cm-1": 487, "symmetry": "B3 (∥ a)", "relative_intensity": 0, "raman_active": true, "kinetic_energy": "O 95%"}, {"frequency_cm-1": 493, "symmetry": "A", "relative_intensity": null, "raman_active": true, "kinetic_energy": "O 83%"}, {"frequency_cm-1": 498, "symmetry": "B1 (∥ c)", "relative_intensity": 0, "raman_active": true, "kinetic_energy": "O 70%, P 23%"}, {"frequency_cm-1": 519, "symmetry": "B3 (∥ a)", "relative_intensity": 2, "raman_active": true, "kinetic_energy": "O 68%, P 29%"}, {"frequency_cm-1": 520, "symmetry": "B2 (∥ b)", "relative_intensity": 12, "raman_active": true, "kinetic_energy": "O 68%, P 30%"}, {"frequency_cm-1": 528, "symmetry": "A", "relative_intensity": null, "raman_active": true, "kinetic_energy": "O 75%, P 24%"}, {"frequency_cm-1": 529, "symmetry": "B2 (∥ b)", "relative_intensity": 4, "raman_active": true, "kinetic_energy": "O 65%, P 28%"}, {"frequency_cm-1": 537, "symmetry": "B3 (∥ a)", "relative_intensity": 6, "raman_active": true, "kinetic_energy": "O 76%, P 22%"}, {"frequency_cm-1": 549, "symmetry": "B1 (∥ c)", "relative_intensity": 0, "raman_active": true, "kinetic_energy": "O 73%, P 25%"}, {"frequency_cm-1": 558, "symmetry": "B2 (∥ b)", "relative_intensity": 2, "raman_active": true, "kinetic_energy": "O 74%, P 23%"}, {"frequency_cm-1": 560, "symmetry": "B3 (∥ a)", "relative_intensity": 0, "raman_active": true, "kinetic_energy": "O 71%, P 21%"}, {"frequency_cm-1": 573, "symmetry": "A", "relative_intensity": null, "raman_active": true, "kinetic_energy": "O 70%, P 28%"}, {"frequency_cm-1": 574, "symmetry": "B1 (∥ c)", "relative_intensity": 0, "raman_active": true, "kinetic_energy": "O 69%, P 28%"}, {"frequency_cm-1": 628, "symmetry": "A", "relative_intensity": null, "raman_active": true, "kinetic_energy": "O 73%, P 26%"}, {"frequency_cm-1": 629, "symmetry": "B3 (∥ a)", "relative_intensity": 0, "raman_active": true, "kinetic_energy": "O 76%, P 22%"}, {"frequency_cm-1": 634, "symmetry": "B1 (∥ c)", "relative_intensity": 2, "raman_active": true, "kinetic_energy": "O 71%, P 29%"}, {"frequency_cm-1": 636, "symmetry": "B2 (∥ b)", "relative_intensity": 3, "raman_active": true, "kinetic_energy": "O 77%, P 22%"}, {"frequency_cm-1": 644, "symmetry": "A", "relative_intensity": null, "raman_active": true, "kinetic_energy": "O 62%, P 36%"}, {"frequency_cm-1": 655, "symmetry": "B1 (∥ c)", "relative_intensity": 4, "raman_active": true, "kinetic_energy": "O 69%, P 29%"}, {"frequency_cm-1": 715, "symmetry": "A", "relative_intensity": null, "raman_active": true, "kinetic_energy": "P 58%, O 37%"}, {"frequency_cm-1": 717, "symmetry": "B1 (∥ c)", "relative_intensity": 0, "raman_active": true, "kinetic_energy": "P 59%, O 38%"}, {"frequency_cm-1": 758, "symmetry": "B2 (∥ b)", "relative_intensity": 1, "raman_active": true, "kinetic_energy": "P 39%, Si 35%, O 26%"}, {"frequency_cm-1": 758, "symmetry": "B3 (∥ a)", "relative_intensity": 3, "raman_active": true, "kinetic_energy": "P 38%, Si 35%, O 27%"}, {"frequency_cm-1": 769, "symmetry": "B2 (∥ b)", "relative_intensity": 6, "raman_active": true, "kinetic_energy": "P 35%, O 35%, Si 29%"}, {"frequency_cm-1": 770, "symmetry": "B3 (∥ a)", "relative_intensity": 0, "raman_active": true, "kinetic_energy": "P 36%, O 34%, Si 30%"}, {"frequency_cm-1": 810, "symmetry": "A", "relative_intensity": null, "raman_active": true, "kinetic_energy": "P 35%, O 34%, Si 31%"}, {"frequency_cm-1": 811, "symmetry": "B1 (∥ c)", "relative_intensity": 8, "raman_active": true, "kinetic_energy": "O 35%, P 34%, Si 31%"}, {"frequency_cm-1": 973, "symmetry": "B2 (∥ b)", "relative_intensity": 90, "raman_active": true, "kinetic_energy": "O 77%, P 18%", "motion": "stretches P–O"}, {"frequency_cm-1": 1002, "symmetry": "B3 (∥ a)", "relative_intensity": 74, "raman_active": true, "kinetic_energy": "O 78%, P 15%", "motion": "stretches P–O"}, {"frequency_cm-1": 1007, "symmetry": "B2 (∥ b)", "relative_intensity": 3, "raman_active": true, "kinetic_energy": "O 82%", "motion": "stretches P–O"}, {"frequency_cm-1": 1013, "symmetry": "B3 (∥ a)", "relative_intensity": 0, "raman_active": true, "kinetic_energy": "O 68%, P 29%", "motion": "stretches P–O"}, {"frequency_cm-1": 1013, "symmetry": "A", "relative_intensity": null, "raman_active": true, "kinetic_energy": "O 61%, P 39%", "motion": "stretches P–O"}, {"frequency_cm-1": 1026, "symmetry": "B3 (∥ a)", "relative_intensity": 100, "raman_active": true, "kinetic_energy": "O 69%, P 27%", "motion": "stretches P–O"}, {"frequency_cm-1": 1028, "symmetry": "B1 (∥ c)", "relative_intensity": 4, "raman_active": true, "kinetic_energy": "O 80%, P 19%", "motion": "stretches P–O"}, {"frequency_cm-1": 1041, "symmetry": "A", "relative_intensity": null, "raman_active": true, "kinetic_energy": "O 78%, P 21%", "motion": "stretches P–O"}, {"frequency_cm-1": 1059, "symmetry": "B2 (∥ b)", "relative_intensity": 5, "raman_active": true, "kinetic_energy": "O 69%, P 24%", "motion": "stretches P–O"}, {"frequency_cm-1": 1060, "symmetry": "A", "relative_intensity": null, "raman_active": true, "kinetic_energy": "O 87%", "motion": "stretches P–O"}, {"frequency_cm-1": 1063, "symmetry": "B1 (∥ c)", "relative_intensity": 3, "raman_active": true, "kinetic_energy": "O 69%, P 29%", "motion": "stretches P–O"}, {"frequency_cm-1": 1067, "symmetry": "B1 (∥ c)", "relative_intensity": 8, "raman_active": true, "kinetic_energy": "O 76%, P 16%", "motion": "stretches P–O"}, {"frequency_cm-1": 1068, "symmetry": "B2 (∥ b)", "relative_intensity": 2, "raman_active": true, "kinetic_energy": "O 75%, P 17%", "motion": "stretches P–O"}, {"frequency_cm-1": 1069, "symmetry": "B3 (∥ a)", "relative_intensity": 0, "raman_active": true, "kinetic_energy": "O 84%", "motion": "stretches P–O"}, {"frequency_cm-1": 1123, "symmetry": "B2 (∥ b)", "relative_intensity": 68, "raman_active": true, "kinetic_energy": "O 67%, P 33%", "motion": "stretches P–O"}, {"frequency_cm-1": 1145, "symmetry": "B3 (∥ a)", "relative_intensity": 0, "raman_active": true, "kinetic_energy": "O 60%, P 40%", "motion": "stretches P–O"}, {"frequency_cm-1": 1145, "symmetry": "A", "relative_intensity": null, "raman_active": true, "kinetic_energy": "O 58%, P 42%", "motion": "stretches P–O"}, {"frequency_cm-1": 1153, "symmetry": "B3 (∥ a)", "relative_intensity": 0, "raman_active": true, "kinetic_energy": "O 87%", "motion": "stretches P–O"}, {"frequency_cm-1": 1156, "symmetry": "B1 (∥ c)", "relative_intensity": 64, "raman_active": true, "kinetic_energy": "O 64%, P 35%", "motion": "stretches P–O"}, {"frequency_cm-1": 1159, "symmetry": "B2 (∥ b)", "relative_intensity": 16, "raman_active": true, "kinetic_energy": "O 88%", "motion": "stretches P–O"}, {"frequency_cm-1": 1164, "symmetry": "A", "relative_intensity": null, "raman_active": true, "kinetic_energy": "O 85%", "motion": "stretches P–O"}, {"frequency_cm-1": 1165, "symmetry": "B1 (∥ c)", "relative_intensity": 24, "raman_active": true, "kinetic_energy": "O 81%", "motion": "stretches P–O"}, {"frequency_cm-1": 1169, "symmetry": "B2 (∥ b)", "relative_intensity": 15, "raman_active": true, "kinetic_energy": "O 62%, P 38%", "motion": "stretches P–O"}, {"frequency_cm-1": 1204, "symmetry": "A", "relative_intensity": null, "raman_active": true, "kinetic_energy": "O 68%, P 32%", "motion": "stretches P–O"}, {"frequency_cm-1": 1208, "symmetry": "B1 (∥ c)", "relative_intensity": 4, "raman_active": true, "kinetic_energy": "O 66%, P 33%", "motion": "stretches P–O"}, {"frequency_cm-1": 1225, "symmetry": "B3 (∥ a)", "relative_intensity": 0, "raman_active": true, "kinetic_energy": "O 62%, P 36%", "motion": "stretches P–O"}, {"frequency_cm-1": 1228, "symmetry": "B2 (∥ b)", "relative_intensity": 0, "raman_active": true, "kinetic_energy": "O 59%, P 41%", "motion": "stretches P–O"}, {"frequency_cm-1": 1234, "symmetry": "A", "relative_intensity": null, "raman_active": true, "kinetic_energy": "O 59%, P 41%", "motion": "stretches P–O"}, {"frequency_cm-1": 1235, "symmetry": "B1 (∥ c)", "relative_intensity": 82, "raman_active": true, "kinetic_energy": "O 60%, P 40%", "motion": "stretches P–O"}, {"frequency_cm-1": 1239, "symmetry": "B3 (∥ a)", "relative_intensity": 0, "raman_active": true, "kinetic_energy": "O 64%, P 32%", "motion": "stretches P–O"}]}, "structure": {"cell": {"a": 7.008, "b": 16.356, "c": 5.461}, "sites": [["Y", "4c", 0.0938, 0.2837, 0.1324], ["Si", "2a", 0, 0, 0.5374], ["P", "4c", 0.088, 0.1692, 0.686], ["P", "4c", 0.1349, 0.4273, 0.6507], ["O", "2b", 0, 0.5, 0.5707], ["O", "4c", 0.0717, 0.0726, 0.7176], ["O", "4c", 0.0773, 0.7922, 0.8308], ["O", "4c", 0.0871, 0.1856, 0.4153], ["O", "4c", 0.093, 0.3981, 0.9033], ["O", "4c", 0.1226, 0.3656, 0.4512], ["O", "4c", 0.1645, 0.97, 0.3504], ["O", "4c", 0.2354, 0.6986, 0.1749]], "relaxed_in": "r²SCAN", "starting_structure": "a calculated one from the Materials Project"}, "ground_state": {"method": "r²SCAN", "program": "dft", "energy_above_hull_meV_per_atom": 11, "magnetic_order": "none"}, "notes_on_the_results": {"notes": ["The second strongest line, at 973 cm⁻¹, is 90% as strong as the strongest, so a small error could make them change places.", "The Born charges, as means over directions and each element's atoms, are 3.91 for Y, 3.49 for Si, 3.72 for P and −1.75 for O. A line's dipole needn't follow from the mean Born charges, since their principal values run from 2.68 to 4.30 for Si and from −3.77 to −0.90 for O.", "The lowest vibration at Γ, at 21 cm⁻¹, is too near zero to tell whether the crystal would distort.", "The stiffness against its softest strain is too small, or too uncertain, to tell whether the structure is mechanically stable."]}, "run_times": {"this_property": ["r²SCAN DFPT Γ-point phonons, permittivity and Born charges with their ground state (44 atoms, 18 k-points, further k-points of its own for the field's response): 3.1 min on 16 vCPUs (AMD EPYC)."]}}